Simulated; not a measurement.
{"material": "amorphous SiO₂/largely crystalline HfO₂ with an oxide layer of 50% Lu and 50% Nb, at 3.6×10¹⁴ cations/cm²", "family": "thinner and thicker dipole layers between amorphous silica and largely crystalline hafnia", "design": {"dopant": "Lu", "codopant": "Nb", "share": 50, "cations": 4}, "added_cations_1e14_per_cm2": {"Lu": 1.81, "Nb": 1.81}, "method": "Learned potentials made this structure. NEP89 quenched the two films, and PET-MAD relaxed them, and then, with every mass set to 25 u, melted the middle of the stack at 5000 K, held it at 3200 K for 4.5 ps, cooled it to 1400 K in 9 ps and then to 100 K, and relaxed it. r²SCAN at 500 eV (PAW, Γ point, dipole correction) then relaxed it for up to 12 steps, towards 0.12 eV/Å. Atoms tagged 0 stayed where the potentials put them, and those tagged 2 moved as one body. The undoped stacks' and crystalline oxides' values were calculated beforehand in the DFT code, with the same PAW files. A threshold shift is the vacuum step of a blank, which is the same stack with a layer of HfO₂, less this stack's. The blank's layer has as many cations as this one. What HSE06 adds to the blank is taken from a blank with eight. No cell was tested for whether bonds still join the silica to the hafnia.", "check_against_measurements": "At this dose the method failed its check. With La, Al and Y, mean shifts from the blank were 0.165 V off, where predicting no shift gives 0.166, though the three came out in the measured order. From the stack with no layer, which wasn't the check's zero, they were 0.05 V off. The measured values were interpolated or scaled from other doses, and the other elements and quantities are unchecked at this one. No measured shift was compared for Lu. No measured shift was compared for Nb.", "limits": "There is no silicon channel, gate metal or fixed charge, and the layer was put at the interface by hand. The potentials have no explicit long-range electrostatics. PET-MAD's energies favour large dipoles more than r²SCAN's do, so it probably exaggerates differences between layers. The slab's free faces can set its gap. The melt's height is fixed by an assumed volume for each oxide, which the added thickness mostly repeats.", "note": "This is one small glass. Its step scatters from glass to glass by 0.6 to 1.2 V, depending on the layer, so only the mean of many is a prediction. A state's shares are as the DFT code divides it among the atoms, and another division would give other shares.", "zero_of_the_shifts": "The blank only adds HfO₂ to HfO₂, which should shift nothing, yet its vacuum step lies 0.21 ± 0.05 V from that of the stack with no layer, for an unknown cause. So the zero of these shifts is unsure by about that much, and those from the blank were mostly more negative than the measured ones. This layer's mean shift is negative from the blank and positive from the stack with no layer, so the calculation doesn't show which way it moves a threshold.", "threshold_shift_of_all_cells_V": {"mean": -0.045, "standard_error": 0.076, "cells": 127, "mean_from_the_stack_with_no_layer": 0.175}, "r2SCAN": {"vacuum_step_hafnia_less_silica_eV": -1.626, "slab_gap_eV": 3.834, "highest_filled_state_shares": {"O": 0.92, "Si": 0.04, "Hf": 0.0, "Nb": 0.0, "Lu": 0.03}, "lowest_empty_state_shares": {"O": 0.34, "Si": 0.01, "Hf": 0.12, "Nb": 0.53, "Lu": 0.0}, "threshold_shift_V": 1.335, "largest_force_left_eV_per_angstrom": 0.09, "dopants": {"Lu": {"effective_coordination_number": 4.29, "oxygen_bond_angstrom": 2.149, "share_of_its_oxygens_on_Si": 0.56, "share_of_its_oxygens_on_Hf": 0.33}, "Nb": {"effective_coordination_number": 4.37, "oxygen_bond_angstrom": 1.908, "share_of_its_oxygens_on_Si": 0.11, "share_of_its_oxygens_on_Hf": 0.78}}, "Si_O_Si_bridges": 45, "oxygens_on_one_Si": 6, "O_O_bonds": 0}, "structure_from_the_learned_potentials": {"cell_angstrom": [10.5, 10.5, 28.0], "elements": "O O O O Si O O Si O Si O Si O O O O O Si Si O O Si Si Si O Si O O O Si O O O Si Si O O O Si O Si O O Si O Si O O Si O O O O O Si O O O O O O Si O Si Si O O O Si O O Si O O Hf O O O O O Hf O Hf Hf O O O Hf Hf O Hf Hf O O Hf Hf O O O O O O O O O Hf O O Hf Hf O O O O O O O Hf O O O Hf Hf Hf O Hf Hf O O O Hf O O O Hf O O O Hf O Hf O Hf O O Nb O Lu Nb O O O O O Lu O", "tags": "111010101100111010101010011111110101000001110000000000011001110011110001112212122212112122222111111122121221212212112121112111222212211221112122111111111111", "positions_angstrom": [[3.917, 7.525, 12.54], [7.767, 8.053, 9.98], [9.852, 2.71, 11.923], [5.884, 2.443, 5.642], [0.628, 3.223, 11.03], [0.564, 1.267, 5.557], [7.408, 2.31, 12.654], [8.22, 1.629, 8.442], [8.991, 5.959, 9.159], [5.279, 6.769, 11.9], [4.979, 0.571, 7.407], [3.121, 4.092, 7.825], [7.061, 9.258, 15.061], [0.685, 9.466, 10.091], [1.263, 8.437, 12.469], [8.508, 2.124, 5.402], [5.467, 5.401, 12.661], [9.2, 8.319, 6.019], [1.798, 8.632, 9.138], [8.0, 7.351, 5.413], [5.357, 0.481, 10.174], [5.835, 0.018, 8.66], [8.126, 7.857, 11.554], [1.862, 1.843, 8.919], [3.276, 1.653, 5.773], [4.548, 8.019, 9.022], [8.276, 1.872, 10.03], [3.279, 4.602, 9.383], [0.134, 4.683, 10.569], [2.682, 8.235, 11.713], [8.001, 4.286, 10.935], [2.235, 7.481, 10.301], [7.012, 6.582, 7.69], [9.175, 5.358, 10.621], [3.934, 6.487, 6.312], [3.354, 9.167, 9.028], [9.583, 1.3, 7.639], [5.411, 6.386, 5.617], [4.66, 1.943, 6.592], [0.157, 7.94, 5.37], [6.974, 6.236, 6.089], [9.127, 9.061, 11.945], [3.186, 1.942, 9.82], [8.264, 2.762, 11.375], [1.915, 0.639, 7.828], [9.534, 1.0, 6.035], [1.792, 3.168, 7.957], [2.84, 7.321, 5.452], [8.152, 7.243, 8.65], [7.395, 0.229, 8.254], [2.162, 9.77, 5.567], [4.149, 7.168, 7.753], [7.429, 4.682, 5.771], [3.195, 5.057, 6.537], [1.643, 8.293, 5.95], [4.04, 1.427, 12.621], [5.01, 7.092, 10.303], [9.048, 9.944, 5.768], [7.467, 2.858, 7.684], [9.01, 6.509, 11.746], [4.873, 3.41, 11.185], [4.572, 0.225, 11.602], [4.41, 3.12, 7.681], [1.981, 0.748, 6.182], [3.457, 3.419, 10.532], [0.617, 2.037, 9.915], [5.805, 8.912, 8.606], [2.136, 3.467, 11.58], [7.337, 3.072, 6.076], [9.196, 7.953, 7.622], [1.437, 8.235, 7.547], [0.213, 9.517, 11.758], [9.723, 3.825, 16.828], [0.728, 5.961, 18.457], [2.3, 0.585, 22.202], [0.548, 6.984, 22.626], [1.105, 1.942, 14.802], [2.304, 9.832, 20.618], [0.487, 0.692, 18.254], [5.801, 9.839, 20.614], [9.3, 0.586, 22.2], [5.801, 7.312, 20.815], [9.323, 9.996, 18.566], [5.8, 0.589, 22.199], [6.668, 7.659, 12.33], [2.253, 3.448, 16.928], [5.8, 2.062, 20.809], [7.712, 2.43, 17.103], [7.552, 8.426, 21.098], [7.551, 4.543, 22.571], [5.8, 5.838, 22.203], [0.552, 3.171, 21.1], [4.052, 4.542, 22.575], [0.563, 3.394, 18.962], [3.003, 1.213, 14.408], [0.645, 2.179, 16.844], [7.625, 8.734, 18.902], [3.816, 8.603, 18.898], [10.479, 6.23, 15.628], [3.26, 9.758, 11.501], [0.551, 4.541, 22.571], [9.301, 7.307, 20.805], [0.525, 8.704, 18.963], [7.554, 6.986, 22.625], [7.776, 0.755, 18.513], [7.552, 3.176, 21.097], [2.301, 7.304, 20.812], [7.713, 6.583, 15.176], [4.05, 8.424, 21.102], [9.46, 4.775, 18.605], [7.551, 9.793, 22.573], [0.549, 9.791, 22.569], [7.869, 3.476, 18.816], [2.301, 2.054, 20.81], [7.296, 3.883, 15.824], [4.12, 10.075, 14.841], [4.049, 6.984, 22.63], [3.963, 7.702, 17.012], [9.302, 2.057, 20.811], [4.036, 0.617, 18.639], [2.496, 0.876, 16.677], [2.356, 4.645, 18.524], [4.05, 3.175, 21.1], [7.595, 7.904, 16.661], [3.542, 5.96, 17.639], [2.278, 9.989, 18.436], [2.3, 5.835, 22.204], [5.8, 4.59, 20.616], [4.05, 1.734, 22.626], [4.052, 9.793, 22.575], [3.988, 2.19, 17.27], [7.55, 1.736, 22.624], [9.298, 9.835, 20.615], [9.375, 4.005, 14.048], [5.949, 10.279, 18.546], [9.302, 4.584, 20.614], [0.551, 1.732, 22.629], [3.919, 3.339, 18.921], [0.334, 7.405, 17.143], [9.372, 8.87, 16.824], [9.3, 5.837, 22.197], [8.698, 6.376, 17.624], [0.552, 8.421, 21.097], [2.303, 4.583, 20.619], [5.771, 8.742, 17.242], [8.871, 5.072, 15.387], [2.099, 8.51, 16.865], [5.51, 3.34, 13.121], [5.49, 8.959, 14.209], [4.194, 2.556, 15.083], [4.81, 7.47, 15.172], [9.234, 1.459, 16.094], [5.635, 9.96, 12.562], [0.295, 0.362, 12.617], [9.687, 1.742, 13.901], [5.892, 1.488, 17.12]]}, "structure_after_r2SCAN": {"cell_angstrom": [10.5, 10.5, 28.0], "elements": "O O O O Si O O Si O Si O Si O O O O O Si Si O O Si Si Si O Si O O O Si O O O Si Si O O O Si O Si O O Si O Si O O Si O O O O O Si O O O O O O Si O Si Si O O O Si O O Si O O Hf O O O O O Hf O Hf Hf O O O Hf Hf O Hf Hf O O Hf Hf O O O O O O O O O Hf O O Hf Hf O O O O O O O Hf O O O Hf Hf Hf O Hf Hf O O O Hf O O O Hf O O O Hf O Hf O Hf O O Nb O Lu Nb O O O O O Lu O", "tags": "111010101100111010101010011111110101000001110000000000011001110011110001112212122212112122222111111122121221212212112121112111222212211221112122111111111111", "positions_angstrom": [[3.917, 7.349, 12.526], [7.827, 8.097, 9.966], [9.935, 2.678, 11.923], [5.884, 2.443, 5.642], [0.667, 3.249, 10.998], [0.564, 1.267, 5.557], [7.507, 2.305, 12.667], [8.22, 1.629, 8.442], [8.953, 5.937, 9.16], [5.373, 6.861, 11.908], [4.979, 0.571, 7.407], [3.121, 4.092, 7.825], [7.936, 9.64, 14.71], [0.791, 9.502, 10.083], [1.372, 8.438, 12.447], [8.508, 2.124, 5.402], [5.793, 5.514, 12.587], [9.2, 8.319, 6.019], [1.855, 8.639, 9.116], [8.0, 7.351, 5.413], [5.378, 0.558, 10.116], [5.835, 0.018, 8.66], [8.237, 7.914, 11.518], [1.862, 1.843, 8.919], [3.276, 1.653, 5.773], [4.577, 8.03, 9.009], [8.324, 1.846, 10.031], [3.274, 4.626, 9.367], [0.146, 4.693, 10.54], [2.78, 8.168, 11.693], [8.064, 4.235, 10.975], [2.295, 7.477, 10.259], [7.012, 6.582, 7.69], [9.18, 5.346, 10.614], [3.934, 6.487, 6.312], [3.395, 9.192, 9.003], [9.583, 1.3, 7.639], [5.411, 6.386, 5.617], [4.66, 1.943, 6.592], [0.157, 7.94, 5.37], [6.974, 6.236, 6.089], [9.271, 9.082, 11.9], [3.187, 1.963, 9.82], [8.361, 2.703, 11.388], [1.915, 0.639, 7.828], [9.534, 1.0, 6.035], [1.792, 3.168, 7.957], [2.84, 7.321, 5.452], [8.152, 7.243, 8.65], [7.395, 0.229, 8.254], [2.162, 9.77, 5.567], [4.149, 7.168, 7.753], [7.429, 4.682, 5.771], [3.195, 5.057, 6.537], [1.643, 8.293, 5.95], [4.149, 1.413, 12.536], [5.098, 7.162, 10.31], [9.048, 9.944, 5.768], [7.467, 2.858, 7.684], [9.025, 6.515, 11.723], [4.879, 3.501, 11.155], [4.709, 0.23, 11.555], [4.41, 3.12, 7.681], [1.981, 0.748, 6.182], [3.463, 3.447, 10.513], [0.622, 2.044, 9.908], [5.834, 8.916, 8.594], [2.158, 3.497, 11.566], [7.337, 3.072, 6.076], [9.196, 7.953, 7.622], [1.437, 8.235, 7.547], [0.35, 9.533, 11.737], [10.542, 4.166, 16.599], [1.573, 6.383, 18.172], [3.181, 1.036, 21.902], [1.428, 7.435, 22.326], [1.735, 2.07, 14.724], [3.184, 10.283, 20.317], [1.34, 1.139, 18.182], [6.682, 10.29, 20.314], [10.18, 1.037, 21.9], [6.681, 7.763, 20.515], [10.127, 10.485, 18.219], [6.681, 1.04, 21.898], [6.767, 7.847, 12.322], [3.092, 3.826, 16.677], [6.681, 2.513, 20.508], [8.492, 2.843, 16.98], [8.432, 8.877, 20.798], [8.432, 4.994, 22.271], [6.68, 6.289, 21.902], [1.432, 3.622, 20.8], [4.932, 4.994, 22.274], [1.436, 3.831, 18.673], [3.594, 1.264, 14.449], [1.451, 2.591, 16.768], [8.496, 9.158, 18.574], [4.72, 9.05, 18.556], [11.328, 6.54, 15.392], [3.509, 9.635, 11.529], [1.431, 4.992, 22.271], [10.182, 7.758, 20.505], [1.346, 9.13, 18.659], [8.434, 7.437, 22.324], [8.52, 1.184, 18.412], [8.432, 3.627, 20.797], [3.181, 7.755, 20.511], [8.615, 6.968, 14.85], [4.93, 8.875, 20.801], [10.321, 5.22, 18.318], [8.431, 10.244, 22.272], [1.43, 10.242, 22.268], [8.705, 3.938, 18.608], [3.181, 2.505, 20.51], [8.139, 4.298, 15.687], [4.83, 10.183, 14.916], [4.929, 7.435, 22.33], [4.775, 8.179, 16.628], [10.182, 2.508, 20.51], [4.885, 1.05, 18.434], [3.262, 1.242, 16.589], [3.233, 5.103, 18.21], [4.93, 3.626, 20.799], [8.47, 8.284, 16.342], [4.337, 6.438, 17.274], [3.092, 10.371, 18.203], [3.18, 6.286, 21.903], [6.68, 5.041, 20.316], [4.93, 2.185, 22.326], [4.932, 10.244, 22.275], [4.821, 2.568, 17.072], [8.43, 2.187, 22.323], [10.178, 10.286, 20.314], [10.199, 4.226, 13.87], [6.756, 10.642, 18.258], [10.182, 5.035, 20.313], [1.431, 2.184, 22.329], [4.817, 3.83, 18.621], [1.171, 7.81, 16.834], [10.226, 9.278, 16.498], [10.181, 6.288, 21.897], [9.528, 6.778, 17.334], [1.432, 8.872, 20.797], [3.183, 5.034, 20.318], [6.644, 9.102, 16.898], [9.702, 5.406, 15.118], [2.884, 8.934, 16.571], [5.744, 3.481, 12.992], [6.289, 9.248, 14.042], [4.819, 2.698, 14.888], [5.691, 7.682, 14.87], [9.997, 1.676, 16.207], [5.97, 10.191, 12.429], [0.485, 0.368, 12.604], [10.302, 1.863, 13.93], [6.712, 1.864, 16.844]]}, "run_times": ["melt and quench of 2 cells with the learned potential PET-MAD, 64 runs (156 atoms): 2,317 to 8,830 s each on 4 vCPUs (AMD EPYC, Intel Xeon).", "r²SCAN relaxation, 128 runs (156 atoms): 82 to 700 s each on 16 vCPUs (AMD EPYC, Intel Xeon).", "HSE06 single point, 4 runs (156 atoms): 394 to 645 s each on 16 vCPUs (AMD EPYC, Intel Xeon)."]}